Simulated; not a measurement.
{"formula": "Sr8Ru3N8", "space_group": "C2/m", "property": "orbital make-up of the electronic states", "method": {"name": "r²SCAN, with Löwdin's projections of the states", "program": "our DFT code", "known_error": "In our tests on 61 crystals, our DFT code and VASP agreed within 0.05 eV on a centre and 1 point on a share nine times in ten, but another choice of orbitals often changes a share by 10 to 60% of itself, and typically moves a centre by 0.1 eV, or by 0.3 for an early metal's d and 0.7 for a metal's p."}, "notes": ["Our DFT code projects the states on free atoms' orbitals, made orthogonal by Löwdin's method, and our own script averages over energy, so counts and shares are approximate.", "A shell's centre is the mean energy of the middle 80% of its filled states, over all its element's atoms, and its marks are the means around their 10% and 90% points. Its count includes its share of the bonds, so a formally empty shell has one too.", "What a shell has below the lowest energy that is counted, as in the 2s bands of N, O and F, is left out, so its count can be short.", "Energies are from the Fermi level, and states are counted down to −12 eV. A shell may have gaps between its marks, so its centre is a mean and needn't be a level. Weight in a distant band can pull a mark far out, and the centre too.", "Densities of states are of both spins, and are converged to about 5%, except beside narrow peaks and in dips. Those at the Fermi level are averaged over about 0.1 eV, so beside a steep edge they take in its tail.", "The rest of the states lies in shells that aren't named, such as most elements' outer s, or in no orbital, as between the atoms. Most metals' empty p shells aren't projected on, so their neighbours' counts and shares take in part of that weight.", "The empty d shell of Sr is projected on for the shares, and not for the counts.", "The d shell of Sr is wide enough to take in part of the neighbours' states, so its weight at the Fermi level can be too high.", "The remaining notes are on the crystal's structure and ground state.", "r²SCAN can give a metal moments that are too large, or that the real one lacks, and can choose the wrong order."], "caution": "The crystal's structure or ground state is in some doubt; see the notes after the results.", "structure": {"cell": {"a": 18.983, "b": 5.312, "c": 7.593, "beta": 105.96}, "sites": [["Sr", "4i", 0.1007, 0, 0.4587], ["Sr", "4i", 0.1669, 0, 0.9699], ["Sr", "4i", 0.3012, 0, 0.6981], ["Sr", "4i", 0.475, 0, 0.2446], ["Ru", "2a", 0, 0, 0], ["Ru", "4i", 0.3135, 0, 0.293], ["N", "4i", 0.0256, 0, 0.7869], ["N", "4i", 0.2216, 0, 0.3337], ["N", "4i", 0.3257, 0, 0.0615], ["N", "4i", 0.4, 0, 0.4977]], "relaxed_in": "r²SCAN", "starting_structure": "a calculated one from the Alexandria database"}, "values": {"filled_shells": {"Ru 4d": {"electrons_per_atom": 6.6, "centre_eV": -3.81, "lower_mark_eV": -5.8, "upper_mark_eV": -1.2}, "N 2p": {"electrons_per_atom": 4.4, "centre_eV": -3.86, "lower_mark_eV": -5.7, "upper_mark_eV": -2.1}}, "states_at_the_fermi_level_per_eV_per_atom": 0.5, "mean_states_per_eV_per_atom_in_ranges_from_the_fermi_level": {"−1.5 to 0 eV": 0.21, "−0.3 to 0 eV": 0.29, "0 to 0.3 eV": 0.77, "0 to 1.5 eV": 0.55}, "shares_at_the_fermi_level_percent": {"Ru 4d": 33, "Sr 4d": 33, "N 2p": 27, "the rest": 7}, "states_at_the_fermi_level_per_eV_per_atom_of_its_element": {"Sr 4d": 0.39, "Ru 4d": 1.06, "N 2p": 0.33}}, "ground_state": {"method": "r²SCAN", "program": "our DFT code", "energy_above_hull_meV_per_atom": 10, "magnetic_order": "antiferromagnetic", "kind_of_order_is_decided_in_this_method": false}, "notes_on_the_results": {"notes": ["Within 1.5 eV of the Fermi level the density of states, per eV and atom and averaged over about 0.1 eV, is highest (0.83) at +0.15 eV. It stays above half of that from −0.03 to +0.72 eV. Unaveraged, it is under 0.002, as in a gap or a very light band, from about −2.08 to −0.98 eV.", "The remaining notes are on the crystal's structure and ground state.", "The magnetic order is undecided, since the lowest states are too close to rank with confidence.", "The ground state leaves out spin–orbit coupling, which is strong on Ru, and can change or remove the moments, and with them the order and any gap."]}, "run_times": {"this_property": ["Our DFT code, r²SCAN single point with density of states, 2 runs (38 atoms, 80 k-points, 504-point k-mesh for the density of states, spin-polarised): 8.4 min each on 16 vCPUs (AMD EPYC).", "Of these, the runs added for the analysis of the shells (methods run: r²SCAN) used 2.2 vCPU-hours.", "Of these, the runs added for the analysis of the Fermi level (methods run: r²SCAN) used 2.3 vCPU-hours.", "A calculation may also rest on runs that weren't added for it."]}}